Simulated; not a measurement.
{"formula": "Na6GaF12", "space_group": "R-3", "property": "orbital make-up of the electronic states", "method": {"name": "r²SCAN, with Löwdin's projections of the states", "program": "our DFT code", "known_error": "In our tests on 61 crystals, our DFT code and VASP agreed within 0.05 eV on a centre and 1 point on a share nine times in ten, but another choice of orbitals often changes a share by 10 to 60% of itself, and typically moves a centre by 0.1 eV, or by 0.3 for an early metal's d and 0.7 for a metal's p."}, "notes": ["Our DFT code projects the states on free atoms' orbitals, made orthogonal by Löwdin's method, and our own script averages over energy, so counts and shares are approximate.", "A shell's centre is the mean energy of the middle 80% of its filled states, over all its element's atoms, and its marks are the means around their 10% and 90% points. Its count includes its share of the bonds, so a formally empty shell has one too.", "What a shell has below the lowest energy that is counted, as in the 2s bands of N, O and F, is left out, so its count can be short.", "Energies are from the valence-band top, and states are counted down to −12 eV, or −17 for Ga 4s. A shell may have gaps between its marks, so its centre is a mean and needn't be a level. Weight in a distant band can pull a mark far out, and the centre too.", "The shares of the highest filled and the lowest empty state are means over any states that are degenerate with them. Those within 0.3 eV can differ, since a flatter band nearby can outweigh that state.", "The rest of the states lies in shells that aren't named, such as most elements' outer s, or in no orbital, as between the atoms. Most metals' empty p shells aren't projected on, so their neighbours' counts and shares take in part of that weight.", "The remaining notes are on the crystal's structure and ground state.", "Where the moments lie on non-metals, the gap in r²SCAN can be far narrower than a hybrid functional's.", "r²SCAN can choose the wrong magnetic order, or give one to a crystal that really has none."], "structure": {"cell": {"a": 9.693, "c": 9.13}, "sites": [["Na", "18f", 0.0564, 0.474, 0.3256], ["Ga", "3a", 0, 0, 0], ["F", "18f", 0.0419, 0.1819, 0.8883], ["F", "18f", 0.08, 0.2497, 0.3936]], "relaxed_in": "r²SCAN", "starting_structure": "a calculated one from the Alexandria database"}, "values": {"filled_shells": {"Ga 4s": {"electrons_per_atom": 0.4, "centre_eV": -4.29, "lower_mark_eV": -4.4, "upper_mark_eV": -4.2}, "Ga 4p": {"electrons_per_atom": 0.6, "centre_eV": -2.42, "lower_mark_eV": -2.7, "upper_mark_eV": -1.7}, "F 2p": {"electrons_per_atom": 5.6, "centre_eV": -1.36, "lower_mark_eV": -3.1, "upper_mark_eV": -0.3}}, "shares_within_0.3_eV_of_the_valence_band_top_percent": {"F 2p": 99, "the rest": 1}, "shares_within_0.3_eV_of_the_conduction_band_bottom_percent": {"F 2p": 96, "the rest": 4}, "shares_of_the_highest_filled_state_percent": {"F 2p": 100}, "shares_of_the_lowest_empty_state_percent": {"F 2p": 95, "the rest": 5}, "other_spins_edge_below_the_valence_band_top_eV": 0.02, "other_spins_edge_above_the_conduction_band_bottom_eV": 6.01, "top_and_bottom_have_opposite_spins": false}, "ground_state": {"method": "r²SCAN", "program": "our DFT code", "energy_above_hull_meV_per_atom": 31, "magnetic_order": "ferromagnetic"}, "run_times": {"this_property": ["Our DFT code, r²SCAN single point with density of states (19 atoms, 4×4×4 k-mesh, 9×9×9 k-mesh for the density of states, spin-polarised): 19 s on 16 vCPUs (AMD EPYC)."]}}